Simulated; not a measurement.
{"material": "TiSb on AlGaN₂(0001)", "family": "contacts to nitride semiconductors", "design": {"semiconductor": "AlGaN2", "face": "(0001)", "contact": "TiSb"}, "name": "TiSb on AlGaN₂(0001)", "semiconductor": "AlGaN2", "semiconductor_face": "(0001)", "contact": "TiSb", "contact_structure": "relaxed from COD 1531830", "contact_space_group": "P6_3/mmc", "spin": "none, so any magnetic order is left out", "terminating_element": null, "segregated_element": null, "method": "Periodic cells of alternating semiconductor and contact, each with two interfaces and its own orientation of the contact, which takes the strain. The learned potential PET-MAD chose each cell's endings and arrangement. Our DFT code then relaxed all but the semiconductor's middle in r²SCAN (PAW, 480 eV). A barrier joins r²SCAN's Fermi level to the bulk's HSE06 band edges through the electrostatic potential in that middle, with spin–orbit coupling in the valence edge. It is the named face's, and the interface energy is the mean of that face's and the opposite one's. The interface energy is against the bulk semiconductor and the strained contact, whose strain energy is the learned potential's, at the chemical potentials given, which are in the middle of any range that is left free, and against the pure element for any added atoms. That with no reservoir has each cell at the potentials that favour it least, of those that the two crystals allow with the difference between the two mixed elements held as given. A relaxation has settled once its forces are under 0.12 eV/Å and the next step promises under 0.03 eV, or once they are under 0.35 eV/Å and two steps have gained under 0.03 eV.", "check_against_measurements": {"summary": "This method failed its comparison with measurements on such contacts. Against published electron barriers of 13 contacts on GaN and AlN, it was 1.16 eV off (root mean square), though studies of n-type and p-type layers differ by more than that among themselves. Within one study, the difference between two contacts was 1.00 eV off, which is worse than the 0.42 eV of predicting none. AlGaN₂, BN, most compounds and interface energies are unchecked. That comparison came before the search was made to favour stoichiometric faces, and a rerun of most of its cases was still worse than predicting none. The calculated gaps of GaN and AlN are 3.15 and 5.61 eV, against a measured 3.43 (Liu et al., MRS Proceedings) and 6.02 (Physical Review B 82, 075208, 2010). So these values are this method's, and aren't known to be a real contact's.", "properties": {}}, "notes": ["with one cell, the barrier is that of the arrangement found, and another search could give a different one", "across this face the ordered alloy is a stack of pure planes, and each face is tried with only three of its four endings, so which parent compound's layer the contact meets, and a surplus of up to a plane, needn't be a preference", "on this polar face the barrier is rough, as the potential's slope in the semiconductor's middle is followed in a straight line to the face", "every interface is clean and at 0 K; the search lets the outer 3 to 4 Å of each crystal mix, which for a reactive metal can take up most or all of the contact, as that may be only 11 Å thick", "the search is short and can miss the lowest arrangement, and the barriers have no image lowering or band bending", "the k-mesh is shifted to leave out the zone's centre, so states at a band's very edge aren't sampled; a negative barrier means that the Fermi level lies in the band, and its size is rough", "VASP supplied the band edges' small steps from the k-mesh to the true extrema, and the spin–orbit shift", "the two mixed elements' chemical potentials differ as the energies of formation of AlN and GaN do, or as nearly as the contact allows", "in choosing the cells, any more or less N than a stoichiometric face has was priced at whichever end of the semiconductor's range of chemical potentials favours it least", "AlGaN₂ is an ordered crystal, which stands for the alloy with equal parts", "the search could add or remove outer atoms, so the element that meets the contact needn't be the one that usually ends this face"], "caution": "Some of these results are doubtful; see the notes after them.", "electron_barrier_eV": 0.83, "hole_barrier_eV": 3.36, "hse06_band_gap_eV": 4.18, "interface_energy_J_per_m2": 0.27, "interface_energy_with_no_reservoir_J_per_m2": 1.01, "values_are": "means over the cells", "cells_without_a_result": 0, "barrier_standard_error_eV": 0.27, "barrier_standard_error_is": "from the 0.27 eV by which such a contact's cells usually scatter", "chemical_potentials_against_the_elements_eV": {"Al": -2.6, "Ga": -0.65, "N": -0.65, "Ti": -0.58, "Sb": -0.58}, "cells": [{"contact_face": "(0001)", "contact_strains_percent": [2.5, 2.5], "area_angstrom2": 60.0, "formula": "Al28Ga30N63Sb16Ti20", "electron_barrier_eV": 0.83, "hole_barrier_eV": 3.36, "interface_energy_J_per_m2": 0.27, "rough_electron_barrier_at_the_opposite_face_eV": 1.42, "k_mesh": [4, 4, 1], "largest_force_eV_per_angstrom": 0.194, "relaxation_settled": true, "thickest_mixed_layer_angstrom": 0.6, "contact_atoms": 36, "contact_atoms_over_3.6_angstrom_from_the_semiconductors": 20, "structure_from_the_learned_potential": {"lattice_angstrom": [[-1.573, 8.172, 0.0], [-6.291, -5.448, 0.0], [-3.57, 0.182, 35.422]], "species": ["Ti", "Ti", "Ti", "Ti", "Sb", "Sb", "Sb", "Sb", "Ti", "Ti", "Ti", "Ti", "N", "N", "N", "N", "N", "N", "N", "Ga", "Ga", "Ga", "Ga", "Ga", "Ga", "N", "N", "N", "N", "N", "N", "N", "Al", "Al", "Al", "Al", "Al", "Al", "Al", "N", "N", "N", "N", "N", "N", "N", "Ga", "Ga", "Ga", "Ga", "Ga", "Ga", "Ga", "N", "N", "N", "N", "N", "N", "N", "Al", "Al", "Al", "Al", "Al", "Al", "Al", "N", "N", "N", "N", "N", "N", "N", "Ga", "Ga", "Ga", "Ga", "Ga", "Ga", "Ga", "N", "N", "N", "N", "N", "N", "N", "Al", "Al", "Al", "Al", "Al", "Al", "Al", "N", "N", "N", "N", "N", "N", "N", "Ga", "Ga", "Ga", "Ga", "Ga", "Ga", "Ga", "N", "N", "N", "Al", "N", "N", "N", "N", "Al", "Al", "Al", "Al", "Al", "Al", "N", "Ga", "N", "N", "N", "N", "N", "N", "Ga", "Ga", "Ti", "Ti", "Ti", "Ti", "Sb", "Sb", "Sb", "Sb", "Ti", "Ti", "Ti", "Ti", "Sb", "Sb", "Sb", "Sb", "Ti", "Ti", "Ti", "Ti", "Sb", "Sb", "Sb", "Sb"], "cartesian_positions_angstrom": [[-3.429, 0.531, -15.203], [-6.641, -2.665, -15.104], [-7.418, 1.798, -15.069], [-4.38, 4.145, -15.076], [-1.919, 4.724, -13.852], [-4.206, -1.945, -13.819], [-1.117, 0.746, -13.413], [-5.172, 2.127, -13.42], [-3.544, 0.201, -12.381], [-6.492, -2.039, -11.92], [-1.467, 6.505, -11.802], [-4.717, 4.546, -11.308], [-3.055, 5.575, -10.788], [-4.883, -2.699, -10.771], [-6.376, -0.026, -10.712], [-1.48, 2.753, -10.57], [-3.201, 0.046, -10.462], [-7.824, 2.568, -10.502], [-4.658, 2.9, -10.456], [-4.763, -0.95, -9.844], [-3.111, 1.928, -9.862], [-1.697, 4.547, -9.788], [-6.237, -3.774, -9.833], [-1.66, -0.923, -9.789], [-6.138, 1.898, -9.786], [-4.747, -0.917, -7.939], [-3.127, 1.828, -7.93], [-1.588, 4.55, -7.899], [-6.284, -3.659, -7.924], [-1.583, -0.911, -7.89], [-6.259, 1.8, -7.894], [-4.718, 4.558, -7.804], [-4.675, -2.76, -7.32], [-4.692, 2.795, -7.315], [-3.162, 0.013, -7.322], [-3.21, 5.429, -7.286], [-1.563, 2.714, -7.309], [-6.294, -0.003, -7.297], [-1.565, 8.153, -7.302], [-4.738, -2.713, -5.427], [-6.293, -0.002, -5.434], [-3.152, -0.0, -5.449], [-4.715, 2.711, -5.423], [0.003, 0.0, -5.435], [-1.572, 2.722, -5.441], [-3.131, 5.458, -5.406], [-6.289, -3.629, -4.75], [-1.575, 4.54, -4.747], [-4.721, -0.911, -4.75], [-6.284, 1.817, -4.751], [-1.574, -0.905, -4.75], [-3.149, 1.815, -4.753], [-4.723, 4.542, -4.774], [-6.291, -3.632, -2.798], [-1.573, 4.54, -2.798], [-4.718, -0.908, -2.798], [-6.291, 1.816, -2.798], [-1.573, -0.908, -2.798], [-3.145, 1.816, -2.798], [-4.718, 4.54, -2.798], [-4.718, -2.724, -2.226], [-6.291, 0.0, -2.226], [-3.145, 0.0, -2.226], [-4.718, 2.724, -2.226], [0.0, 0.0, -2.226], [-1.573, 2.724, -2.226], [-3.145, 5.448, -2.226], [-4.718, -2.724, -0.334], [-6.291, 0.0, -0.334], [-3.145, 0.0, -0.334], [-4.718, 2.724, -0.334], [0.0, 0.0, -0.334], [-1.573, 2.724, -0.334], [-3.145, 5.448, -0.334], [-6.291, -3.632, 0.334], [-1.573, 4.54, 0.334], [-4.718, -0.908, 0.334], [-6.291, 1.816, 0.334], [-1.573, -0.908, 0.334], [-3.145, 1.816, 0.334], [-4.718, 4.54, 0.334], [-6.291, -3.632, 2.3], [-1.573, 4.54, 2.3], [-4.718, -0.908, 2.3], [-6.291, 1.816, 2.3], [-1.573, -0.908, 2.3], [-3.145, 1.816, 2.3], [-4.718, 4.54, 2.3], [-4.718, -2.724, 2.872], [-6.291, 0.0, 2.872], [-3.145, 0.0, 2.872], [-4.718, 2.724, 2.872], [0.0, 0.0, 2.872], [-1.573, 2.724, 2.872], [-3.145, 5.448, 2.872], [-4.722, -2.726, 4.777], [-6.292, 0.004, 4.784], [-3.15, -0.002, 4.786], [-4.717, 2.723, 4.787], [-0.002, 0.004, 4.778], [-1.571, 2.724, 4.78], [-3.147, 5.449, 4.775], [-6.291, -3.631, 5.42], [-1.576, 4.54, 5.406], [-4.724, -0.914, 5.414], [-6.297, 1.823, 5.416], [-1.57, -0.908, 5.406], [-3.137, 1.817, 5.415], [-4.72, 4.544, 5.406], [-4.714, 4.544, 7.397], [-6.29, -3.632, 7.414], [-1.574, -0.912, 7.398], [-1.543, 2.745, 7.961], [-1.575, 4.543, 7.395], [-4.734, -0.93, 7.417], [-6.302, 1.836, 7.423], [-3.121, 1.812, 7.424], [-4.704, 2.729, 7.904], [-3.155, -0.022, 7.908], [-3.143, 5.448, 7.929], [-6.302, 0.01, 7.913], [-4.716, -2.754, 7.964], [-0.03, 0.014, 7.962], [-4.666, 2.723, 9.82], [-3.098, 1.807, 10.442], [-3.185, -0.059, 9.825], [-3.138, 5.444, 9.85], [-6.32, 0.046, 9.832], [-4.697, -2.832, 9.912], [-0.111, 0.04, 9.908], [-1.486, 2.802, 9.907], [-6.314, 1.861, 10.482], [-4.758, -0.949, 10.524], [-1.523, 4.605, 10.721], [-1.654, -0.904, 10.703], [-4.688, 4.474, 10.7], [-6.287, -3.632, 10.89], [-2.249, 1.149, 12.795], [-6.13, 2.971, 12.818], [-3.144, 5.441, 12.969], [-5.744, -1.34, 12.918], [-3.823, 2.96, 14.324], [-6.334, -3.722, 14.341], [-3.236, -0.864, 14.34], [-7.015, 0.73, 14.299], [-3.902, -3.252, 15.695], [-0.836, -0.413, 15.931], [-4.709, 0.918, 15.97], [-1.508, 3.701, 15.683], [-6.228, -3.446, 17.291], [-3.208, -1.12, 17.309], [-7.154, 0.357, 17.316], [-3.801, 3.35, 17.291], [-5.52, -1.356, 18.946], [-2.346, 1.315, 18.665], [-6.25, 2.778, 18.646], [-3.153, 5.44, 18.982]]}, "structure_relaxed_in_r2scan": {"lattice_angstrom": [[-1.573, 8.172, 0.0], [-6.291, -5.448, 0.0], [-3.318, 0.54, 35.574]], "species": ["Ti", "Ti", "Ti", "Ti", "Sb", "Sb", "Sb", "Sb", "Ti", "Ti", "Ti", "Ti", "N", "N", "N", "N", "N", "N", "N", "Ga", "Ga", "Ga", "Ga", "Ga", "Ga", "N", "N", "N", "N", "N", "N", "N", "Al", "Al", "Al", "Al", "Al", "Al", "Al", "N", "N", "N", "N", "N", "N", "N", "Ga", "Ga", "Ga", "Ga", "Ga", "Ga", "Ga", "N", "N", "N", "N", "N", "N", "N", "Al", "Al", "Al", "Al", "Al", "Al", "Al", "N", "N", "N", "N", "N", "N", "N", "Ga", "Ga", "Ga", "Ga", "Ga", "Ga", "Ga", "N", "N", "N", "N", "N", "N", "N", "Al", "Al", "Al", "Al", "Al", "Al", "Al", "N", "N", "N", "N", "N", "N", "N", "Ga", "Ga", "Ga", "Ga", "Ga", "Ga", "Ga", "N", "N", "N", "Al", "N", "N", "N", "N", "Al", "Al", "Al", "Al", "Al", "Al", "N", "Ga", "N", "N", "N", "N", "N", "N", "Ga", "Ga", "Ti", "Ti", "Ti", "Ti", "Sb", "Sb", "Sb", "Sb", "Ti", "Ti", "Ti", "Ti", "Sb", "Sb", "Sb", "Sb", "Ti", "Ti", "Ti", "Ti", "Sb", "Sb", "Sb", "Sb"], "cartesian_positions_angstrom": [[-3.734, 0.009, -15.255], [-6.862, -2.858, -15.068], [-7.707, 1.301, -15.123], [-4.577, 3.965, -15.202], [-2.218, 4.413, -13.744], [-4.447, -2.296, -13.756], [-1.394, 0.366, -13.554], [-5.371, 1.802, -13.618], [-3.813, -0.031, -12.388], [-6.54, -1.865, -11.963], [-1.543, 6.357, -11.952], [-4.724, 4.614, -10.041], [-3.072, 5.523, -10.576], [-4.813, -2.712, -10.467], [-6.364, -0.045, -10.63], [-1.468, 2.738, -10.525], [-3.21, 0.016, -10.473], [-7.845, 2.568, -10.489], [-4.696, 2.809, -10.3], [-4.776, -0.911, -9.796], [-3.092, 1.872, -9.919], [-1.63, 4.513, -9.762], [-6.276, -3.79, -9.859], [-1.622, -0.872, -9.812], [-6.232, 1.811, -9.825], [-4.743, -0.897, -7.861], [-3.115, 1.818, -7.911], [-1.577, 4.54, -7.842], [-6.29, -3.667, -7.88], [-1.589, -0.902, -7.855], [-6.283, 1.79, -7.862], [-4.712, 4.573, -7.964], [-4.718, -2.737, -7.344], [-4.698, 2.741, -7.384], [-3.154, 0.02, -7.311], [-3.168, 5.456, -7.308], [-1.561, 2.7, -7.308], [-6.295, 0.004, -7.272], [-1.569, 8.153, -7.303], [-4.718, -2.728, -5.438], [-6.293, -0.004, -5.394], [-3.151, 0.002, -5.417], [-4.713, 2.73, -5.456], [0.002, -0.008, -5.411], [-1.568, 2.721, -5.415], [-3.15, 5.447, -5.418], [-6.287, -3.636, -4.763], [-1.579, 4.537, -4.755], [-4.717, -0.916, -4.759], [-6.279, 1.822, -4.765], [-1.576, -0.908, -4.76], [-3.151, 1.821, -4.767], [-4.722, 4.534, -4.768], [-6.291, -3.632, -2.798], [-1.573, 4.54, -2.798], [-4.718, -0.908, -2.798], [-6.291, 1.816, -2.798], [-1.573, -0.908, -2.798], [-3.145, 1.816, -2.798], [-4.718, 4.54, -2.798], [-4.718, -2.724, -2.226], [-6.291, 0.0, -2.226], [-3.145, 0.0, -2.226], [-4.718, 2.724, -2.226], [0.0, 0.0, -2.226], [-1.573, 2.724, -2.226], [-3.145, 5.448, -2.226], [-4.718, -2.724, -0.334], [-6.291, 0.0, -0.334], [-3.145, 0.0, -0.334], [-4.718, 2.724, -0.334], [0.0, 0.0, -0.334], [-1.573, 2.724, -0.334], [-3.145, 5.448, -0.334], [-6.291, -3.632, 0.334], [-1.573, 4.54, 0.334], [-4.718, -0.908, 0.334], [-6.291, 1.816, 0.334], [-1.573, -0.908, 0.334], [-3.145, 1.816, 0.334], [-4.718, 4.54, 0.334], [-6.291, -3.632, 2.3], [-1.573, 4.54, 2.3], [-4.718, -0.908, 2.3], [-6.291, 1.816, 2.3], [-1.573, -0.908, 2.3], [-3.145, 1.816, 2.3], [-4.718, 4.54, 2.3], [-4.718, -2.724, 2.872], [-6.291, 0.0, 2.872], [-3.145, 0.0, 2.872], [-4.718, 2.724, 2.872], [0.0, 0.0, 2.872], [-1.573, 2.724, 2.872], [-3.145, 5.448, 2.872], [-4.721, -2.726, 4.765], [-6.29, 0.005, 4.772], [-3.149, -0.003, 4.772], [-4.715, 2.722, 4.772], [-0.001, 0.003, 4.766], [-1.569, 2.723, 4.765], [-3.146, 5.448, 4.761], [-6.29, -3.632, 5.435], [-1.575, 4.539, 5.42], [-4.724, -0.916, 5.43], [-6.295, 1.825, 5.431], [-1.57, -0.91, 5.422], [-3.136, 1.816, 5.428], [-4.718, 4.544, 5.421], [-4.713, 4.542, 7.38], [-6.29, -3.632, 7.397], [-1.574, -0.913, 7.382], [-1.544, 2.743, 7.988], [-1.575, 4.545, 7.377], [-4.736, -0.927, 7.403], [-6.298, 1.842, 7.404], [-3.122, 1.811, 7.399], [-4.696, 2.73, 7.937], [-3.153, -0.02, 7.933], [-3.144, 5.446, 7.96], [-6.305, 0.018, 7.938], [-4.717, -2.757, 7.994], [-0.03, 0.018, 7.997], [-4.643, 2.729, 9.823], [-3.068, 1.802, 10.486], [-3.185, -0.056, 9.821], [-3.139, 5.444, 9.857], [-6.32, 0.067, 9.826], [-4.682, -2.822, 9.9], [-0.102, 0.022, 9.9], [-1.506, 2.806, 9.885], [-6.308, 1.9, 10.497], [-4.772, -0.961, 10.502], [-1.502, 4.569, 10.707], [-1.631, -0.872, 10.683], [-4.709, 4.491, 10.698], [-6.301, -3.604, 11.034], [-2.275, 1.192, 12.873], [-6.168, 2.902, 12.879], [-3.15, 5.478, 12.935], [-5.7, -1.34, 12.885], [-3.83, 3.125, 14.372], [-6.291, -3.626, 14.363], [-3.258, -0.926, 14.373], [-7.056, 0.586, 14.359], [-3.918, -3.206, 15.855], [-0.828, -0.419, 15.878], [-4.71, 0.931, 15.911], [-1.528, 3.671, 15.869], [-6.281, -3.615, 17.368], [-3.15, -0.942, 17.36], [-7.101, 0.493, 17.35], [-3.882, 3.217, 17.354], [-5.498, -1.347, 18.876], [-2.376, 1.355, 18.853], [-6.242, 2.766, 18.844], [-3.156, 5.459, 18.923]]}}], "notes_on_the_results": {"notes": ["in cell 1 the two interfaces together hold much more N than the semiconductor's formula gives, as the search could add and remove atoms; a real contact with less N to draw on could have another barrier", "the search could add or remove atoms at the chemical potentials given, as if from a reservoir, and the interface energy includes what that gained; had the two crystals been their only source, with pure elements left over or the alloy's proportions shifted, the same cells would give 1.01 J/m², or less if those elements reacted in turn"]}, "run_times": ["structure search with the learned potential PET-MAD (157 atoms): 421 s on 16 vCPUs (Intel Xeon).", "r²SCAN relaxation in our DFT code (157 atoms): 379 s on 16 vCPUs (Intel Xeon).", "r²SCAN single point in our DFT code (157 atoms): 1,334 s on 16 vCPUs (Intel Xeon)."]}